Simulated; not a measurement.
{"formula": "CaAgAs", "space_group": "P6_3/mmc", "property": "band gap", "method": {"name": "HSE06, without phonons or spin–orbit coupling, but for the values that name the coupling", "program": "dft", "known_error": "In our tests on 80 compounds of Cu or Ag, HSE06 missed the measured gap by 0.35 eV on average, and was usually too narrow."}, "notes": ["The change that spin–orbit coupling makes to the gap is from HSE06 made self-consistent with it."], "caution": "Some of these results are doubtful; see the notes after them.", "structure": {"cell": {"a": 4.459, "c": 7.785}, "sites": [["Ca", "2a", 0, 0, 0], ["Ag", "2c", "1/3", "2/3", 0.25], ["As", "2d", "1/3", "2/3", 0.75]], "relaxed_in": "r²SCAN", "starting_structure": "a calculated one from the Open Quantum Materials Database"}, "values": {"band_gap_eV": 0.31, "gap_type": "direct", "valence_top_at": "Γ", "conduction_bottom_at": "Γ", "least_direct_gap_eV": 0.31, "band_gap_with_spin_orbit_eV": 0.24, "least_direct_gap_with_spin_orbit_eV": 0.24}, "ground_state": {"method": "r²SCAN", "program": "dft", "energy_above_hull_meV_per_atom": 42, "band_gap_eV": 0.07, "magnetic_order": "none"}, "notes_on_the_results": {"notes": ["In so narrow a gap the coupling may have inverted the bands, which this calculation doesn't check.", "The remaining notes are on the crystal's structure and ground state.", "The crystal lies 42 meV per atom above another structure of this formula, a measured one (COD 7209305) in space group P-62m."]}, "run_times": {"this_property": ["HSE06 single point (6 atoms, 144 k-points): 14 s on 16 vCPUs (Intel Xeon).", "HSE06 single point with band energies, 2 runs (6 atoms, 144 k-points, bands at 3 k-points): 31 to 32 s each on 16 vCPUs (Intel Xeon).", "r²SCAN+SOC single point with band energies (6 atoms, 320 k-points, with a search for the band edges over many further k-points): 14 s on 16 vCPUs (Intel Xeon).", "HSE06+SOC single point (6 atoms, 144 k-points): 2.5 min on 16 vCPUs (Intel Xeon).", "HSE06+SOC single point with band energies, 2 runs (6 atoms, 144 k-points, bands at 3 k-points): 5.8 to 6.6 min each on 16 vCPUs (Intel Xeon).", "Together these used 4.4 vCPU-hours."]}}